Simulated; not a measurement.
{"formula": "Sr2Au4In3Al", "space_group": "P-4m2", "property": "optical response and colour of a metal", "method": {"name": "r²SCAN", "program": "dft", "known_error": "In our tests on 21 metals, its reflectance near 633 nm missed the measured one by 4 percentage points in the median, but by 19 to 28 in copper, TiN and AuAl₂, and in an earlier test by 38 in VN."}, "notes": ["The spectrum is that of independent particles, without local fields or spin–orbit coupling. The free electrons' damping isn't calculated, but taken as 0.1 eV. The transitions between bands are smeared by 0.1 eV, and their lifetimes, which would smooth peaks and dips, are left out.", "A reflectance is a flat surface's at normal incidence, and the colour is that of its mirror reflection in daylight. They and ε are means over polarisations. The film is free-standing and has that mean ε, and the sunlight is AM1.5G. The sphere is far smaller than the wavelength, and a value for a range is a mean over photon energy. The dip is the lowest clear local minimum from 390 to 750 nm, and its place is only rough.", "r²SCAN puts the filled d bands of Au too high, so any transitions from them begin too low, in a true metal by some tenths of an eV.", "The lowest plasmon is taken as the first energy at which ε₁ rises through zero with an ε₂ under 2, or under 5 if that zero is sharp. The strongest peak of energy loss can lie far higher. Over 8 eV ε₁ often grazes zero, so the plasmon can be many eV wide, and another zero could have counted. Its energy hasn't been tested against measurement."], "values": {"unscreened_plasma_energy_of_free_electrons_eV": 4.99, "least_unscreened_plasma_energy_over_polarisations_eV": 3.51, "polarisation_of_plasmon_and_onset": "across c", "lowest_plasmon_eV": 8.76, "interband_onset_eV": null, "reflectance_percent": {"450 nm": 63, "550 nm": 71, "633 nm": 69, "650 nm": 68}, "permittivity_at_633_nm": {"ε1": -13, "ε2": 20}, "dip_in_reflectance": {"wavelength_nm": 740, "reflectance_percent": 65}, "interband_ε2": {"0.5 eV": 103, "0.75 eV": 43, "1 eV": 32, "1.25 eV": 24, "1.5 eV": 22, "2 eV": 18, "3 eV": 5.6, "5 eV": 5.1}, "plasmonic_quality_−ε1/ε2_at_633_nm": 0.67, "colour_CIELAB": {"L*": 87, "a*": -3, "b*": 6, "C*": 6}, "sunlight_absorbed_by_an_opaque_piece_percent": 30, "daylight_through_a_10_nm_film_percent": 28, "width_of_hyperbolic_range_eV": 0.0, "absorption_of_a_small_sphere_in_water_um2_per_um3": {"400 to 700 nm": 26, "700 to 1350 nm": 4.9}, "mean_interband_ε2_from_800_to_2500_nm": 38}, "structure": {"cell": {"a": 4.671, "c": 11.077}, "sites": [["Sr", "2g", 0, 0.5, 0.2484], ["Au", "1a", 0, 0, 0], ["Au", "1b", 0.5, 0.5, 0], ["Au", "2g", 0, 0.5, 0.6229], ["In", "1c", 0.5, 0.5, 0.5], ["In", "2g", 0, 0.5, 0.8691], ["Al", "1d", 0, 0, 0.5]], "relaxed_in": "r²SCAN", "starting_structure": "a calculated one from the Alexandria database"}, "ground_state": {"method": "r²SCAN", "program": "dft", "energy_above_hull_meV_per_atom": 53, "magnetic_order": "none"}, "notes_on_the_results": {"notes": ["The free electrons' plasma energy is 4.99 eV (5.6 across c and 3.5 along c). The plasmon is given for light polarised across c, where the crystal conducts best. With the transitions between bands, the lowest plasmon lies at 8.76 eV, where that polarisation's ε₁ rises through zero and ε₂, with the free electrons' part, is 1.8. By axis, the lowest plasmons are: none under 8 eV across c and 3.20 eV (a zero at 0.27 eV is too damped) along c.", "For light polarised across c, the ε₂ of the transitions between bands is already over 1 at 0.3 eV, the lowest energy that is looked at, so no onset is given. A clear window, in which it stays under 1 just above the plasmon, is looked for only where the plasmon lies under 5 eV.", "The absorption of a small sphere of it in water has no strong, clear peak between 0.5 and 5 eV, but rises to 83 μm² per μm³ by 5 eV. The sphere's plasmon needs ε₁ near −3.5 and a small ε₂.", "From 3.20 eV to 3.61 eV, ε₁ is negative for one polarisation and positive for another, and that is the widest of several such stretches. But to count as hyperbolic it has to be larger in size than ε₂ in both, and no such range is 0.05 eV wide. Within that stretch it comes nearest at 3.36 eV, where ε is −4.0 + 5.3i across c and 0.95 + 5.4i along c."]}, "run_times": {"this_property": ["r²SCAN single point with independent-particle optics (10 atoms, 256 k-points, 128-point k-mesh for the optics, 151 bands, k·p interpolation between the k-points): 1.9 min on 4 vCPUs (AMD EPYC)."]}}